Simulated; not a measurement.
{"formula": "WMo3Se8", "space_group": "P-6m2", "property": "core-level binding energy in X-ray photoemission", "of": {"line": "W 4f7/2"}, "method": {"name": "HSE06 without the valence electrons' spin–orbit coupling, with a core electron taken out of one atom in a supercell of 108 atoms, and the valence electrons relaxed (ΔSCF)", "program": "dft", "known_error": "In our tests without moments, this calculation in HSE06 put 15 measured lines of elements past Ti too low by 0.4 to 2.8 eV, so only differences between one element's crystals should be set against measurements."}, "notes": ["The hole leaves the supercell charged. The DFT code adds -0.05 eV for its periodic images, with the electrons' permittivity of 6.6 to 15.6 that it gives in r²SCAN.", "Counted from the valence band's top, an energy tells as much of that top as of the atom's charge, and a spectrum that is counted from the Fermi level would lie higher.", "The energies are the calculation's own, with no measured line to set their scale. In the supercell, the DFT code's search for a lower state of the electrons was off. Satellites, vibrations and surfaces are left out."], "caution": "The crystal's structure or ground state is in some doubt; see the notes after the results.", "structure": {"cell": {"a": 3.304, "c": 26.215}, "sites": [["W", "1a", 0, 0, 0], ["Mo", "1b", 0, 0, 0.5], ["Mo", "2h", "1/3", "2/3", 0.2502], ["Se", "2g", 0, 0, 0.187], ["Se", "2g", 0, 0, 0.3135], ["Se", "2h", "1/3", "2/3", 0.0635], ["Se", "2h", "1/3", "2/3", 0.4368]], "relaxed_in": "r²SCAN+rVV10", "starting_structure": "an ordered model of a disordered alloy, made by putting other elements into a structure from the Materials Project or the Crystallography Open Database and relaxing it with the learned potential PET-OMat"}, "values": {"binding_energy_from_the_valence_band_top_eV": 31.22, "counted_from": "the valence band's top"}, "ground_state": {"method": "r²SCAN+rVV10", "program": "dft", "energy_above_hull_meV_per_atom": 0, "magnetic_order": "none"}, "notes_on_the_results": {"notes": ["The same calculation in plain r²SCAN gives 32.01 eV. Part of that difference is the core's own, and alike in all of the element's crystals.", "The remaining notes are on the crystal's structure and ground state.", "At its size, the gap in r²SCAN+rVV10 is typically 20 to 40% too narrow, by our tests, and can be under half the real one."]}, "run_times": {"this_property": ["HSE06 single point (12 atoms, 81 k-points): 38 s on 16 vCPUs (AMD EPYC).", "r²SCAN DFPT permittivity and Born charges with their ground state (12 atoms, 242 k-points, further k-points of its own for the field's response): 47 s on 16 vCPUs (AMD EPYC).", "pydefect, image-charge correction: 2 s on 4 vCPUs (AMD EPYC).", "HSE06 ΔSCF core-level binding energy from a ground state and a spin-polarised core-hole run (108 atoms, 9 k-points): 5.8 h on 32 vCPUs (Intel Xeon).", "r²SCAN+rVV10 single point (12 atoms, 81 k-points): 13 s on 4 vCPUs (AMD EPYC).", "r²SCAN single point (12 atoms, 81 k-points): 9 s on 4 vCPUs (AMD EPYC).", "r²SCAN ΔSCF core-level binding energy from a ground state and a spin-polarised core-hole run (108 atoms, 9 k-points): 14 min on 16 vCPUs (AMD EPYC).", "Together these used 189 vCPU-hours."]}}